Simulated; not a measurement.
{"formula": "Cu2InGaO4", "space_group": "P-3m1", "property": "effective masses", "method": {"name": "r²SCAN without spin–orbit coupling or phonons, as the bare bands' conductivity masses, averaged over each edge's carriers at 300 K", "program": "The DFT code and BoltzTraP2 26.3.1"}, "notes": ["A carrier's mass is the harmonic mean over directions.", "The distance to the next band is the least at one k-point, among the states within 0.1 eV of the edge.", "The remaining notes are on the crystal's structure and ground state.", "r²SCAN binds monovalent Cu in oxides too weakly against divalent Cu and the metal, by about 0.1 eV for each Cu atom in our test against measurement. So it makes Cu₂O unstable against CuO and Cu, though the real one is stable.", "r²SCAN puts Cu's and Ag's filled d levels too high, so such a compound's gap is typically 0.8 to 1.5 eV too narrow, and can close."], "caution": "Some of these results are doubtful; see the notes after them.", "structure": {"cell": {"a": 3.132, "c": 11.548}, "sites": [["Cu", "2d", "1/3", "2/3", 0.2584], ["In", "1a", 0, 0, 0], ["Ga", "1b", 0, 0, 0.5], ["O", "2d", "1/3", "2/3", 0.0992], ["O", "2d", "1/3", "2/3", 0.4177]], "relaxed_in": "r²SCAN", "starting_structure": "a calculated one from the Open Quantum Materials Database"}, "values": {"electron_mass_mₑ": 0.49, "electron_masses_by_direction_mₑ": {"in the ab plane": 0.49, "along c": 0.49}, "electron_density_of_states_mass_mₑ": 0.49, "effective_density_of_conduction_states_at_300_K_per_cm3": 8.5e+18, "conduction_bottom_at": "Γ", "distance_to_the_next_conduction_band_eV": 0.93, "hole_mass_mₑ": 3.1, "hole_masses_by_direction_mₑ": {"in the ab plane": 2.4, "along c": 9.4}, "hole_density_of_states_mass_mₑ": 14, "effective_density_of_valence_states_at_300_K_per_cm3": 1.3e+21, "valence_top_at": "H", "distance_to_the_next_valence_band_eV": 0.0}, "ground_state": {"method": "r²SCAN", "program": "dft", "energy_above_hull_meV_per_atom": 66, "magnetic_order": "none"}, "notes_on_the_results": {"notes": ["Two bands meet at the valence top.", "The gap of these bands, 0.80 eV, is well under HSE06's with spin–orbit coupling, 1.87, so their edges may be other states than the real ones, or have other shapes."], "on_the_method": {"known_error": "We have no test on bands as narrow as its holes', whose masses depend strongly on the functional, and whose real carriers often hop as small polarons."}}, "run_times": {"this_property": ["r²SCAN single point with band energies, 3 runs (8 atoms, 300 k-points): from 6 s (bands at 77 k-points) to 9 s (bands at 252 k-points) on 4 vCPUs (AMD EPYC), summing to 24 s.", "r²SCAN single point with band energies, 2 runs (8 atoms, 300 k-points, bands at 320 k-points): 6 to 8 s each on 16 vCPUs (AMD EPYC).", "BoltzTraP2, band interpolation and Boltzmann transport (8 atoms, 3 bands, 542 irreducible k-points): 11 s on 4 vCPUs (AMD EPYC).", "Together these used 6.1 vCPU-minutes."]}}